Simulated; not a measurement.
{"formula": "Pb7O4(BO3)Br3", "space_group": "C2/c", "property": "relaxed structure and ground state", "method": {"name": "LDA", "program": "dft", "in_general": "The crystal is relaxed with density functional theory in a plane-wave PAW code, using LDA, the local density approximation, with spin. DFT starts from a learned potential's guess (PET-MAD or PET-OMat) where that lies near the starting structure, and from the starting structure too where the guess goes far. A few collinear magnetic orders are tried wherever a moment survives, and the relaxation keeps the starting symmetry unless such an order lowers it. All this is at 0 K, for perfectly ordered crystals, without zero-point energy, spin–orbit coupling, a Hubbard U or long-range dispersion forces.", "caveats": ["Spin–orbit coupling, which is left out, may narrow this gap. In our tests on 186 insulators with lead, pooled over methods from PBE and r²SCAN to hybrids and G₀W₀, it took 0.3 eV off the gap in the median, and up to 1.4.", "Its PAW files were made for PBE, and in tests two programs' LDA formation energies typically differed by 0.01 eV per atom, and by 0.02 in oxides."]}, "values": {"volume_Å3_per_atom": 19.97, "density_g_per_cm3": 8.38, "formation_energy_eV_per_atom": -1.443, "band_gap_eV": 1.6, "least_direct_gap_eV": 1.65, "magnetic_order": "none"}, "structure": {"cell": {"a": 15.756, "b": 8.816, "c": 20.85, "beta": 96.89}, "sites": [["Pb", "8f", 0.0335, 0.153, 0.9463], ["Pb", "8f", 0.038, 0.2401, 0.1159], ["Pb", "8f", 0.1146, 0.4604, 0.5142], ["Pb", "8f", 0.1148, 0.3635, 0.6841], ["Pb", "8f", 0.1373, 0.2355, 0.2829], ["Pb", "8f", 0.1932, 0.0636, 0.5757], ["Pb", "8f", 0.2264, 0.165, 0.8552], ["B", "8f", 0.2176, -0.0001, 0.7142], ["O", "8f", 0.0157, 0.347, 0.0188], ["O", "8f", 0.0649, 0.0461, 0.0498], ["O", "8f", 0.1029, 0.2592, 0.5878], ["O", "8f", 0.1424, 0.4252, 0.1235], ["O", "8f", 0.1899, 0.1122, 0.171], ["O", "8f", 0.23, 0.0362, 0.279], ["O", "8f", 0.2317, 0.1443, 0.694], ["Br", "4c", 0.25, 0.25, 0], ["Br", "4e", 0, 0.9571, 0.25], ["Br", "8f", 0.0791, 0.4612, 0.8489], ["Br", "8f", 0.1691, 0.1421, 0.4178]], "relaxed_in": "LDA", "starting_structure": "a measured one from the Crystallography Open Database", "before_relaxation": {"space_group": "C2/c", "cell": {"a": 16.197, "b": 8.928, "c": 21.278, "beta": 97.88}, "sites": [["Pb", "8f", 0.0327, 0.1523, 0.9465], ["Pb", "8f", 0.0384, 0.2387, 0.1143], ["Pb", "8f", 0.1122, 0.4602, 0.5144], ["Pb", "8f", 0.1144, 0.3654, 0.6833], ["Pb", "8f", 0.1393, 0.2347, 0.2827], ["Pb", "8f", 0.1901, 0.0647, 0.5756], ["Pb", "8f", 0.2295, 0.1655, 0.8533], ["B", "8f", 0.2165, 0.0036, 0.716], ["O", "8f", 0.0158, 0.3455, 0.0181], ["O", "8f", 0.066, 0.0442, 0.0491], ["O", "8f", 0.1024, 0.2611, 0.5892], ["O", "8f", 0.1428, 0.4212, 0.1253], ["O", "8f", 0.1899, 0.1037, 0.1706], ["O", "8f", 0.2286, 0.0388, 0.279], ["O", "8f", 0.2336, 0.1463, 0.6986], ["Br", "4c", 0.25, 0.25, 0], ["Br", "4e", 0, 0.9516, 0.25], ["Br", "8f", 0.0765, 0.4611, 0.8505], ["Br", "8f", 0.1693, 0.1418, 0.417]]}}, "measured": ["Measured at an unlisted temperature: a = 16.197 Å, b = 8.928 Å, c = 21.278 Å and β = 97.88° (Dong et al., Inorganic Chemistry, 2013; COD 4336254). The relaxed volume is 5.7% smaller. In the measured cell, the relaxed fractional coordinates put every atom within 0.10 Å of its measured place."], "notes_on_the_results": {"notes": ["Relaxed Pb₇O₄(BO₃)Br₃: space group C2/c, 72 atoms in the primitive cell, 19.97 Å³ per atom, 8.38 g/cm³", "Neighbours: Pb1 has 4 O (1 at 2.32, 2 at 2.35 and 1 at 2.37 Å) and 3 Br (1 at 3.46, 1 at 3.52 and 1 at 3.56 Å) [1 more Br at 4.18 Å]. Pb2 has 4 O (3 at 2.22 to 2.31 and 1 at 2.77 Å), 3 Br (1 at 3.35, 1 at 3.37 and 1 at 3.85 Å) and 9 Pb at 3.61 to 3.92 Å [1 more Br at 4.35 Å]. Pb3 has 4 O (2 at 2.31, 1 at 2.37 and 1 at 2.48 Å) and 2 Br at 3.36 and 3.49 Å [2 more Br at 3.61 to 3.65 Å]. Pb4 has 4 O (2 at 2.20 to 2.32 and 2 at 2.63 to 2.66 Å, the nearest two 81° apart), 3 Br (1 at 3.17, 1 at 3.65 and 1 at 3.71 Å) and 1 Pb at 3.64 Å [1 more Br at 4.23 Å]. Pb5 has 3 O (1 at 2.29, 1 at 2.32 and 1 at 2.79 Å, the nearest two 79° apart) and 3 Br (1 at 2.92, 1 at 3.19 and 1 at 3.29 Å). Pb6 has 4 O at 2.25 to 2.57 Å and 3 Br (1 at 3.34, 1 at 3.36 and 1 at 3.37 Å) [1 more Br at 3.85 Å]. Pb7 has 3 O (1 at 2.21, 1 at 2.39 and 1 at 2.46 Å) and 3 Br (1 at 3.09, 1 at 3.18 and 1 at 3.49 Å) [1 more O at 3.38 Å]. B has 3 O (2 at 1.37 and 1 at 1.38 Å). O1, O2 and O3 have 4 Pb at 2.20 to 2.37 Å. O4 has 4 Pb at 2.21 to 2.48 Å. O5 has 1 B at 1.37 Å and 4 Pb at 2.46 to 2.79 Å. O6 and O7 have 1 B at 1.37 to 1.38 Å and 3 Pb at 2.29 to 2.66 Å. Br1 has 8 Pb (2 at 3.09, 4 at 3.36 and 2 at 3.56 Å). Br2 has 6 Pb (2 at 3.29, 2 at 3.71 and 2 at 3.85 Å, the nearest two 83° apart). Br3 has 7 Pb at 3.17 to 3.65 Å. Br4 has 6 Pb at 2.92 to 3.46 Å. The shortest Pb–B distance is 2.90 Å.", "Formation energy: −1.443 eV per atom, from fcc Pb (space group Fm-3m), α-rhombohedral B (space group R-3m), O₂ molecules and solid Br₂ (space group Cmce).", "Magnetism: no moments survive from a start with parallel spins.", "Band gap (LDA): 1.60 eV, indirect, from a point near k = (0, 0.4, 0) to Γ. At their nearest, the two edges' k-points lie 0.29 Å⁻¹ apart. The least direct gap is 1.65 eV, at Γ. Spin–orbit coupling, which is left out, may narrow this gap. In our tests on 186 insulators with lead, pooled over methods from PBE and r²SCAN to hybrids and G₀W₀, it took 0.3 eV off the gap in the median, and up to 1.4. Here k is in the reciprocal axes of the conventional cell."]}, "run_times": {"this_calculation": ["The learned potential PET-MAD, first guess at the structure, which DFT may not use (72 atoms): 17 s on 4 vCPUs (AMD EPYC).", "LDA single point (72 atoms, 9 k-points, spin-polarised): 39 s on 16 vCPUs (AMD EPYC).", "LDA relaxation, 2 runs (72 atoms): 59 s (9 k-points, 9 steps) and 2.5 min (30 k-points, 2 steps) on 16 vCPUs.", "LDA single point with band energies, 2 runs (72 atoms, 9 k-points): 20 s (bands at 13 k-points) and 40 s (bands at 32 k-points) on 16 vCPUs (AMD EPYC).", "Together these used 84 vCPU-minutes."]}}